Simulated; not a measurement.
{"formula": "Ag3InGa2Se6", "space_group": "I-4", "property": "band gap under pressure", "method": {"name": "r²SCAN+rVV10, from cells of slightly less and more volume with the shape and atoms relaxed, at 0 K", "program": "dft", "known_error": "In our tests of r²SCAN on nine mostly stiff crystals without moments, the gap's dE/d ln V was on average 1.0 eV from the measured one and its dE/dP 7 meV per GPa, though a soft crystal's error per GPa can be many times that."}, "notes": ["The remaining notes are on the crystal's structure and ground state.", "r²SCAN+rVV10 puts Cu's and Ag's filled d levels too high, so such a compound's gap is typically 0.6 to 1.1 eV too narrow, and can close."], "values": {"gap_slope_with_pressure_meV_per_GPa": 38.8, "gap_slope_with_log_volume_eV": -2.26, "least_direct_gap_slope_with_log_volume_eV": -2.26, "hydrostatic_bulk_modulus_GPa": 58.4}, "structure": {"cell": {"a": 6.027, "c": 33.686}, "sites": [["Ag", "2a", 0, 0, 0], ["Ag", "2c", 0, 0.5, 0.25], ["Ag", "4e", 0, 0, 0.3364], ["Ag", "4f", 0, 0.5, 0.5798], ["In", "4e", 0, 0, 0.166], ["Ga", "2b", 0, 0, 0.5], ["Ga", "2d", 0, 0.5, 0.75], ["Ga", "4f", 0, 0.5, 0.0804], ["Se", "8g", 0.2189, 0.2512, 0.46], ["Se", "8g", 0.229, 0.2606, 0.1204], ["Se", "8g", 0.2341, 0.2666, 0.7904]], "relaxed_in": "r²SCAN+rVV10", "starting_structure": "a calculated one from the Materials Project"}, "ground_state": {"method": "r²SCAN+rVV10", "program": "dft", "energy_above_hull_meV_per_atom": 1, "band_gap_eV": 0.68, "magnetic_order": "none"}, "notes_on_the_results": {"notes": ["With 2% less and more volume (steps of 0.02 in ln V), and the shape and atoms relaxed, the pressure changes by +1.22 and −1.11 GPa, which is a bulk modulus of 58.4 GPa. Each 1% of volume changes a by 0.28% and c by 0.44%.", "The r²SCAN+rVV10 gap changes by +47 meV when squeezed and by −44 meV when stretched, so dE/d ln V is −2.26 eV and dE/dP is 38.8 meV per GPa.", "The gap stays direct, so the least direct gap has nearly the same slope."]}, "run_times": {"this_property": ["r²SCAN+rVV10 relaxation in a fixed cell, 7 runs (24 atoms, 72 k-points): from 32 s (1 step) to 77 s (4 steps) on 16 vCPUs (AMD EPYC), summing to 6.1 min.", "r²SCAN+rVV10 single point with band energies, 3 runs (24 atoms, 49 k-points, bands at 35 k-points): 43 to 52 s each on 16 vCPUs (AMD EPYC), summing to 2.5 min.", "Together these used 2.3 vCPU-hours."]}}